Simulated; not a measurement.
{"formula": "La2O2Se", "space_group": "P-3m1", "property": "point defect", "of": {"defect": "Zr on La's site"}, "method": {"name": "r²SCAN supercell at one k-point, searched from several starting structures in PBEsol, relaxed in VASP, given its energies by single points in our DFT code, corrected for its size, and set against HSE06's band edges", "program": "VASP 6.6.1 for the supercells' structures, with our DFT code for their energies, our DFT code for the band edges and the permittivity, and pydefect 0.10.1 for the correction", "known_error": "Twenty donors' levels were 0.15 eV from measured ones on average, but the seven deeper than 0.1 eV were 0.4 off and the worst 1.4; formation energies were 0.5 eV off for Schottky and Frenkel pairs, nearly all in halides, and a like calculation of neutral oxygen vacancies was 0.8 eV off. All those tests but the oxygen vacancies' had VASP's energies for the supercells, and not our DFT code's. The cells weren't relaxed again in our DFT code, which would usually change the energies only slightly."}, "notes": ["Charges from +2 to −1 were calculated, in a supercell of 50 atoms whose images lie 10.1 Å apart. There, at one mean-value k-point, away from Γ, VASP relaxed 13 defect structures with PBEsol, and then, with r²SCAN, the best at each charge that the defect held. A relaxation stops, often at its first step in the second functional, once it is predicted to gain under 4 meV more in the first or 8 meV in the second, and that gain is counted. One that runs out of steps may have up to 50 meV left. The size correction (after Kumagai and Oba) uses a static permittivity of 15.7 to 16.2 by axis.", "The remaining notes are on the crystal's structure and ground state.", "The gap in r²SCAN is typically 20 to 30% too narrow, by our tests."], "caution": "Some of these results are doubtful; see the notes after them.", "structure": {"cell": {"a": 4.093, "c": 7.172}, "sites": [["La", "2d", "1/3", "2/3", 0.2885], ["O", "2d", "1/3", "2/3", 0.6236], ["Se", "1a", 0, 0, 0]], "relaxed_in": "r²SCAN", "starting_structure": "a measured one from the Crystallography Open Database"}, "values": {"host_band_gap_eV": 3.38, "stable_charges": null, "transition_levels": [{"charges": "+1/0", "above_valence_band_eV": null, "below_conduction_band_eV": null}], "formation_energy_with_fermi_level_at_valence_band_top_eV": {"+2": -1.58, "+1": -1.89, "0": null}, "formation_energy_with_fermi_level_in_mid_gap_eV": -0.2, "growth_for_these_energies": {"favours_the_defect": "most", "chemical_potentials_from_elements_at_0_K_eV": {"Zr": -0.4, "La": -1.64}, "in_equilibrium_with": ["solid LaSe from the Materials Project", "solid ZrO₂ from the Materials Project"]}}, "ground_state": {"method": "r²SCAN", "program": "our DFT code", "energy_above_hull_meV_per_atom": 0, "magnetic_order": "none"}, "notes_on_the_results": {"notes": ["Aligned by the mean electrostatic potential, HSE06's valence-band top lies 0.31 eV below r²SCAN's, and its conduction-band bottom 0.30 eV above r²SCAN's, whose gap is 2.77 eV with the supercell's settings. Unless it is said below, a deep level stays put while those edges move, so its depth changes by that edge's shift.", "The formation energies and levels are from single points in our DFT code with r²SCAN, at the same k-point, on the structures that VASP relaxed: the perfect cell's and the defect's at charges of +2, +1, 0 and −1. The elements' energies are our DFT code's too, as the chemical potentials are. The structures, the spins, the orbitals that decide which states count and the trapped electron's binding are VASP's. So are r²SCAN's own gap and band edges above.", "The level (+1/0) isn't settled: at a charge of 0, the search for a trapped electron found only one that has at most a quarter of its orbital on any one atom, and whose depth this method can't give. Whatever that state's energy, the charges +1 and −1 cross 3.06 eV above the valence-band top and 0.33 eV below the conduction-band bottom, so the donor level is at least that deep.", "At a charge of +1, it has 4 O at 2.08 to 2.10 Å and 3 Se at 3.21 to 3.25 Å, where La had 4 O at 2.40 to 2.45 Å and 3 Se at 3.14 Å, and lies 0.3 Å off the site. At a charge of −1, it has 3 O at 2.05 to 2.11 Å and 1 Se at 2.89 Å, where La had 4 O at 2.40 to 2.45 Å and 3 Se at 3.14 Å (of which 1 O is now 3.40 Å away and 2 Se are now 3.38 Å away), and lies 0.6 Å off the site.", "Where Zr has a partly filled d or f shell, its levels are less sure, since r²SCAN misplaces such a shell. Much of the conduction-band bottom lies on La, whose 4f levels r²SCAN misplaces, so the defect's levels are less sure than usual.", "These further numbers aren't settled. A state at a charge of 0 isn't counted, since a carrier might trap itself more deeply. If it is counted, then by r²SCAN's own states, at +2, +1, 0 and −1, (+1/0) lies 0.54 eV below the conduction-band bottom, and (0/−1) lies 0.11 eV below the conduction-band bottom. At a charge of 0 the search for a trapped electron found one that is bound by 0.57 eV, but only 14% of it lies on its leading atom. The distortion that traps the electron costs 0.69 eV, so that its light would peak at 2.12 eV.", "Whether a charge more negative than 0 is stable isn't known, since that turns on an energy that this method can't give.", "These numbers aren't settled, and are only for information. The charges that came out stable are +1 and −1. With the Fermi level at the valence-band top, the formation energy came out at 1.44 eV or less at a charge of 0 and 4.22 eV at −1. A bound isn't a run's energy, but that of the next charge with a weakly bound carrier added. Counted from the valence-band top, the runs put the level (+1/−1) at 3.06 eV.", "O₂ is taken as no richer than at 1000 K and 1 bar, and all else is at 0 K. With the Fermi level less than 1.89 eV above the valence-band top its energy is below zero, so it would form until it had pushed the Fermi level back.", "At a charge of +2, where it isn't stable, the last carriers may be the band's own, which only so small a cell holds near the defect. Only the nearest neighbours are listed, so longer bonds may be left out. HSE06 often makes so wide a gap too narrow, by a few tenths of an eV or, in the widest, by over 2 eV, so levels may lie further from one edge or both than is given, and one just inside the true gap may be missed. The edges' error also passes into the formation energies of charged states, and of those with a shallow or localised carrier."]}, "run_times": {"this_property": ["Our DFT code, r²SCAN single point, 6 runs: from 4 s (5 atoms, 144 k-points) to 57 s (50 atoms, 1 k-point, spin-polarised) on 4 vCPUs (Intel Xeon), summing to 3.5 min.", "Our DFT code, HSE06 single point (5 atoms, 144 k-points): 18 s on 16 vCPUs (AMD EPYC).", "Our DFT code, r²SCAN single point with band energies (5 atoms, 196 k-points, bands at 4 k-points): 6 s on 4 vCPUs (Intel Xeon Platinum 8375C).", "Our DFT code, r²SCAN DFPT Γ-point phonons, permittivity and Born charges with their ground state (5 atoms, 196 k-points, further k-points of its own for the field's response): 12 s on 16 vCPUs (AMD EPYC).", "pydefect, finite-size charge corrections, 20 runs: 2 to 4 s each on 4 vCPUs, summing to 47 s.", "Its runs, timed or not, include those on the perfect crystal, and any on an element, but not those behind its hull of competing phases."]}}